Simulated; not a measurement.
{"material": "amorphous Ta₇₂Hf₁₅Zr₁₃ oxide", "nominal_atomic_percent": {"Hf": 4.46, "O": 70.24, "Ta": 21.43, "Zr": 3.87}, "how_its_cells_were_made": "The learned potential PET-MAD-S 1.6 cooled 6 melts of about 102 atoms (starting temperature 4200 to 4400 K) at 92 to 97 K/ps, with its pressure corrected to DFT's, to 45% of their starting temperature, and then to 300 K in a few ps. VASP, in r²SCAN+rVV10 without spin, then relaxed each glass's atoms and volume at 0 K. Springs kept the hot anions from pairing. So fast a quench leaves more disorder than a real glass has, and the composition may really crystallise or unmix.", "cell": "Number 2 of 6. One cell's values scatter about the glass's.", "atoms_in_the_cell": {"Hf": 5, "O": 73, "Ta": 22, "Zr": 4}, "structure": {"method": "A learned potential's quench, last relaxed in r²SCAN+rVV10 by our DFT code.", "cubic_cell_side_angstrom": 11.337, "positions_angstrom": {"Hf": [[4.54, 3.36, 8.96], [7.0, 9.29, 4.05], [3.46, 5.89, 10.75], [4.75, 5.07, 2.66], [10.94, 4.3, 2.12]], "O": [[9.44, 1.4, 5.74], [5.22, 5.04, 9.94], [4.97, 7.32, 10.95], [5.26, 0.85, 3.19], [0.69, 0.92, 4.74], [9.12, 9.37, 4.62], [4.89, 6.83, 6.56], [3.48, 1.7, 8.8], [7.0, 4.83, 6.84], [8.53, 9.95, 7.39], [11.3, 0.74, 0.8], [10.89, 2.66, 3.41], [8.92, 5.94, 4.57], [1.13, 2.91, 1.37], [8.05, 1.13, 7.8], [10.59, 8.22, 7.94], [10.78, 10.26, 6.3], [7.13, 11.11, 5.01], [11.13, 1.64, 7.42], [9.76, 3.85, 5.71], [4.31, 7.08, 2.57], [0.66, 9.5, 11.1], [3.58, 4.97, 1.09], [8.7, 5.78, 9.8], [10.26, 11.25, 9.16], [9.26, 10.04, 0.38], [10.94, 7.16, 10.25], [6.5, 7.27, 8.75], [1.22, 9.35, 4.24], [5.58, 2.2, 10.49], [10.85, 10.88, 2.92], [1.9, 2.52, 6.6], [2.63, 4.05, 10.06], [2.07, 8.62, 6.75], [0.88, 1.97, 9.92], [7.01, 2.56, 4.88], [8.76, 6.81, 7.32], [5.67, 3.38, 1.8], [6.26, 10.69, 9.03], [3.66, 4.21, 4.17], [7.75, 10.69, 2.64], [9.1, 5.02, 1.99], [1.69, 11.08, 7.92], [3.18, 9.72, 2.24], [7.95, 7.92, 2.8], [7.33, 8.07, 5.77], [4.51, 9.74, 11.02], [0.72, 5.39, 0.66], [11.03, 4.58, 9.61], [8.26, 1.98, 10.35], [3.15, 11.26, 5.26], [0.09, 5.63, 3.49], [4.25, 8.67, 8.35], [5.01, 9.61, 4.26], [6.81, 0.32, 0.15], [10.29, 3.33, 0.24], [3.96, 4.09, 7.21], [7.5, 4.14, 11.2], [2.37, 0.78, 2.74], [7.9, 1.9, 2.12], [6.35, 5.5, 3.91], [2.6, 6.53, 8.93], [6.58, 6.03, 1.36], [10.77, 7.63, 5.27], [10.89, 8.08, 2.14], [7.16, 8.6, 10.87], [9.03, 3.5, 8.31], [5.92, 9.18, 1.85], [2.6, 7.55, 0.4], [0.82, 4.12, 5.26], [11.2, 5.71, 7.16], [6.16, 2.51, 8.09], [2.43, 6.04, 6.06]], "Ta": [[3.18, 7.32, 7.38], [0.93, 3.64, 10.89], [10.81, 9.15, 3.66], [3.85, 10.94, 3.59], [0.58, 1.17, 2.61], [4.18, 8.44, 1.32], [5.51, 9.02, 9.66], [9.16, 3.86, 10.1], [6.82, 2.53, 0.7], [6.83, 1.15, 9.32], [10.68, 5.64, 5.23], [6.7, 6.64, 6.96], [10.76, 10.79, 10.93], [9.34, 8.53, 6.45], [2.75, 4.25, 5.78], [7.05, 1.11, 3.74], [10.29, 6.47, 8.61], [7.84, 6.08, 2.95], [7.38, 10.04, 0.87], [1.72, 1.51, 8.26], [9.68, 0.17, 7.32], [11.22, 2.4, 5.6]], "Zr": [[0.59, 7.53, 0.51], [1.51, 10.34, 5.99], [7.98, 3.03, 6.61], [6.78, 6.19, 10.73]]}}, "density": {"method": "The volume that VASP's r²SCAN+rVV10 gave after the learned potential's quench.", "known_error": "It was 4% from the measured density (root mean square) in 45 oxide glasses and dense films.", "g_per_cm3": 7.3}, "thermal_conductivity": {"method": "Calculated by the harmonic theory of Allen and Feldman, in r²SCAN+rVV10 without spin, by our plane-wave PAW DFT code. That relaxed the cell's atoms again at its volume, to 0.003 eV/Å, and found its force constants by perturbation theory, at 500 eV and Γ. They were interpolated to 4×4×4 wavevectors, with the long-ranged forces of the Born charges. A mode's diffusivity sums its couplings to the others by the heat flux, and we gave that sum's delta function a Gaussian's standard deviation of 1.1 meV, which is four spacings of the lower half of the modes. The modes have Bose–Einstein statistics, and the structure is frozen at every temperature. Anharmonicity, the long free paths of sound waves, any electrons' heat and a film's interfaces are left out.", "known_error": "It usually reads low, and it failed its check on films. For about 55 bulk oxide glasses at room temperature, it gave a median 0.8 of the measured value, and 0.65 to 1.1 for eight in ten. About a quarter of those were measured as diffusivities, which we multiplied by our own heat capacities. For 19 oxide and nitride films the median was 0.8 too, but that range was 0.5 to 1.6, and it predicted the changes between one laboratory's films no better than assuming none. In–Zn and In–Ga–Zn oxides read 0.45 to 0.75, and no oxide of Hf or Zr could be checked. Other temperatures are nearly unchecked, and the cold values can be much lower still, as Si₃N₄'s was at 100 K.", "at_300_k_w_per_m_k": 0.65, "along_x_y_and_z_at_300_k_w_per_m_k": [0.586, 0.702, 0.661], "by_temperature_w_per_m_k": {"100 K": 0.344, "150 K": 0.458, "200 K": 0.541, "250 K": 0.603, "300 K": 0.65, "400 K": 0.711, "500 K": 0.748, "600 K": 0.77}}, "dielectric_response": {"method": "Perturbation theory in r²SCAN+rVV10 by our DFT code, on a shifted 2×2×2 mesh, with the ions' part from the harmonic modes at Γ. One soft mode can dominate that part in a cell.", "known_error": "These weren't themselves checked against measurements. In 356 oxide cells both constants were a median 2% above those of a method in VASP, whose static constant erred by about 25% against measured oxides. That one was 1.6 to 1.8 times too high for five of nine films with much La or Zr, and only 0.4 to 0.6 of the four highest measured constants, those of Nb₂O₅, SrTa₂O₆, LaLuO₃ and a bismuth borate.", "electronic_dielectric_constant": 4.15, "static_dielectric_constant": 17.3, "mean_born_charges_e": {"Hf": 5.34, "O": -2.43, "Ta": 5.81, "Zr": 5.74}}, "run_times": ["r²SCAN+rVV10 relaxation, perturbation theory with a field and Allen–Feldman sums in our DFT code (104 atoms): 677 s on 16 vCPUs (AMD EPYC)."]}